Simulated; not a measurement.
{"formula": "BiPtAlO6", "space_group": "P-31c", "property": "plasma frequency and Fermi velocity", "method": {"name": "r²SCAN", "program": "The DFT code and BoltzTraP2 26.3.1", "known_error": "In our tests on 28 metals, its plasma frequencies missed the measured ones by 13% in the median and were mostly too high, most of all in the magnets Fe and FeSn, at 1.7 and 2.6 times the measured."}, "notes": ["BoltzTraP2 interpolated the bands from 330 irreducible k-points. The sums over the Fermi surface are at 300 K, without spin–orbit coupling. The plasma frequency is Drude's, unscreened. All electrons are taken to have one mean free path λ, which isn't calculated. Correlations that make electrons heavier are left out."], "caution": "Some of these results are doubtful; see the notes after them.", "structure": {"cell": {"a": 5.035, "c": 9.086}, "sites": [["Bi", "2b", 0, 0, 0], ["Pt", "2c", "1/3", "2/3", 0.25], ["Al", "2d", "2/3", "1/3", 0.25], ["O", "12i", 0.0142, 0.3627, 0.6337]], "relaxed_in": "r²SCAN", "starting_structure": "a calculated one from the Alexandria database"}, "values": {"plasma_frequency_eV": 0.83, "rms_fermi_velocity_1e5_m_per_s": 2.12, "resistivity_times_mean_free_path_1e-16_ohm_m2": 252, "lowest_plasma_frequency_eV": 0.79, "highest_plasma_frequency_eV": 0.86, "resistivity_times_mean_free_path_along_best_axis_1e-16_ohm_m2": 206, "resistivity_times_mean_free_path_along_worst_axis_1e-16_ohm_m2": 285}, "ground_state": {"method": "r²SCAN", "program": "dft", "energy_above_hull_meV_per_atom": 75, "magnetic_order": "none"}, "notes_on_the_results": {"notes": ["The plasma frequency is 0.86 eV in the ab plane and 0.79 along c, with a root mean square of 0.83. On their own k-mesh, these sums have 0.066 states per eV and atom at the Fermi level.", "The resistivity times λ is 285 × 10⁻¹⁶ Ω m² in the ab plane and 206 along c, with a harmonic mean of 252.", "In this method it has few carriers, whose number rests on a slight overlap of the bands, so these figures are only rough.", "The remaining notes are on the crystal's structure and ground state.", "The ground state's bands, in r²SCAN, touch or overlap only slightly, and that functional can close a real gap.", "Spin–orbit coupling takes the ground state's density of states at the Fermi level from 0.06 to 0.04 per eV per atom."]}, "run_times": {"this_property": ["r²SCAN single point with band energies, 5 runs (18 atoms, 320 k-points): from 8 s (bands at 50 k-points) to 24 s (bands at 320 k-points) on 16 vCPUs (AMD EPYC), summing to 85 s.", "BoltzTraP2, band interpolation and Boltzmann transport, 3 runs (18 atoms, 5 bands): from 2 s (50 irreducible k-points) to 3 s (330 irreducible k-points) on 4 vCPUs (AMD EPYC), summing to 7 s.", "Together these used 23 vCPU-minutes."]}}